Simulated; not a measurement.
{"formula": "La5Ni2Al", "space_group": "I4/mcm", "property": "plasma frequency and Fermi velocity", "method": {"name": "r²SCAN", "program": "The DFT code and BoltzTraP2 26.3.1", "known_error": "In our tests on 28 metals, its plasma frequencies missed the measured ones by 13% in the median and were mostly too high, most of all in the magnets Fe and FeSn, at 1.7 and 2.6 times the measured."}, "notes": ["BoltzTraP2 interpolated the bands from 851 irreducible k-points. The sums over the Fermi surface are at 300 K, without spin–orbit coupling. The plasma frequency is Drude's, unscreened. All electrons are taken to have one mean free path λ, which isn't calculated. Correlations that make electrons heavier are left out.", "These are the figures of the magnetic order that is given, and can change much with that order."], "caution": "The crystal's structure or ground state is in some doubt; see the notes after the results.", "values": {"plasma_frequency_eV": 2.05, "rms_fermi_velocity_1e5_m_per_s": 2.35, "resistivity_times_mean_free_path_1e-16_ohm_m2": 29.7, "lowest_plasma_frequency_eV": 2.04, "highest_plasma_frequency_eV": 2.09, "resistivity_times_mean_free_path_along_best_axis_1e-16_ohm_m2": 27.6, "resistivity_times_mean_free_path_along_worst_axis_1e-16_ohm_m2": 30.8, "spin_polarisation_of_current_percent": 0}, "structure": {"cell": {"a": 8.056, "c": 13.549}, "sites": [["La", "4c", 0, 0, 0], ["La", "16l", 0.1595, 0.6595, 0.1387], ["Ni", "8h", 0.3806, 0.8806, 0], ["Al", "4a", 0, 0, 0.25]], "relaxed_in": "r²SCAN", "starting_structure": "a calculated one from the Alexandria database"}, "ground_state": {"method": "r²SCAN", "program": "dft", "energy_above_hull_meV_per_atom": 48, "magnetic_order": "ferromagnetic", "kind_of_order_is_decided_in_this_method": false}, "notes_on_the_results": {"notes": ["The plasma frequency is 2.04 eV in the ab plane and 2.09 along c, with a root mean square of 2.05.", "The resistivity times λ is 30.8 × 10⁻¹⁶ Ω m² in the ab plane and 27.6 along c, with a harmonic mean of 29.7.", "The mean plasma frequency is 1.45 eV for the majority spin and 1.45 eV for the minority spin, which add in squares. In these sums the two spins have 0.34 and 0.47 states per eV and atom, with root-mean-square velocities of 2.56 and 2.18 × 10⁵ m/s. With one relaxation time, the current's spin polarisation is 0%.", "The remaining notes are on the crystal's structure and ground state.", "DFT often gives a metal weak moments that the real one lacks, so this one's may not be real."]}, "run_times": {"this_property": ["r²SCAN single point with band energies, 16 runs (16 atoms, 200 k-points, spin-polarised): from 33 s (bands at 27 k-points) to 5.5 min (bands at 320 k-points) on 16 vCPUs, summing to 44 min.", "BoltzTraP2, band interpolation and Boltzmann transport, 5 runs (16 atoms): from 5 s (23 bands, 27 irreducible k-points) to 18 s (24 bands, 851 irreducible k-points) on 4 vCPUs (AMD EPYC), summing to 42 s.", "Together these used 12 vCPU-hours."]}}